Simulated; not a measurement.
{"formula": "LaPtAgAl5", "space_group": "Imm2", "property": "optical response and colour of a metal", "method": {"name": "r²SCAN", "program": "dft", "known_error": "In our tests on 21 metals, its reflectance near 633 nm missed the measured one by 4 percentage points in the median, but by 19 to 28 in copper, TiN and AuAl₂, and in an earlier test by 38 in VN."}, "notes": ["The spectrum is that of independent particles, without local fields or spin–orbit coupling. The free electrons' damping isn't calculated, but taken as 0.1 eV. The transitions between bands are smeared by 0.1 eV, and their lifetimes, which would smooth peaks and dips, are left out.", "A reflectance is a flat surface's at normal incidence, and the colour is that of its mirror reflection in daylight. They and ε are means over polarisations. The film is free-standing and has that mean ε, and the sunlight is AM1.5G. The sphere is far smaller than the wavelength, and a value for a range is a mean over photon energy.", "r²SCAN misplaces the f levels of La, so the transitions from or to them are unreliable.", "The lowest plasmon is taken as the first energy at which ε₁ rises through zero with an ε₂ under 2, or under 5 if that zero is sharp. The strongest peak of energy loss can lie far higher. Over 8 eV ε₁ often grazes zero, so the plasmon can be many eV wide, and another zero could have counted. Its energy hasn't been tested against measurement."], "structure": {"cell": {"a": 4.163, "b": 7.311, "c": 9.99}, "sites": [["La", "2a", 0, 0, 0], ["Pt", "2b", 0, 0.5, 0.244], ["Ag", "2b", 0, 0.5, 0.7546], ["Al", "2b", 0, 0.5, 0.0024], ["Al", "4d", 0, 0.1812, 0.6519], ["Al", "4d", 0, 0.1932, 0.3584]], "relaxed_in": "r²SCAN", "starting_structure": "a calculated one from the Open Quantum Materials Database"}, "values": {"unscreened_plasma_energy_of_free_electrons_eV": 4.52, "least_unscreened_plasma_energy_over_polarisations_eV": 4.05, "polarisation_of_plasmon_and_onset": "along a", "lowest_plasmon_eV": 14.3, "interband_onset_eV": null, "reflectance_percent": {"450 nm": 60, "550 nm": 61, "633 nm": 58, "650 nm": 58}, "permittivity_at_633_nm": {"ε1": 3.0, "ε2": 29}, "interband_ε2": {"0.5 eV": 44, "0.75 eV": 25, "1 eV": 26, "1.25 eV": 25, "1.5 eV": 28, "2 eV": 29, "3 eV": 16, "5 eV": 6.6}, "colour_CIELAB": {"L*": 82, "a*": -2, "b*": 0, "C*": 2}, "sunlight_absorbed_by_an_opaque_piece_percent": 40, "daylight_through_a_10_nm_film_percent": 15, "width_of_hyperbolic_range_eV": 0.0, "absorption_of_a_small_sphere_in_water_um2_per_um3": {"400 to 700 nm": 12, "700 to 1350 nm": 4.7}, "mean_interband_ε2_from_800_to_2500_nm": 27}, "ground_state": {"method": "r²SCAN", "program": "dft", "energy_above_hull_meV_per_atom": 55, "magnetic_order": "none"}, "notes_on_the_results": {"notes": ["The free electrons' plasma energy is 4.52 eV (4.9 along a, 4.0 along b and 4.6 along c). The plasmon is given for light polarised along a, where the crystal conducts best. That polarisation's ε₁ first rises through zero at 1.26 eV, but with an ε₂ of 22 that is too damped to count as a plasmon. The lowest zero that is sharp, or has little loss, is the plasmon at 14.30 eV.", "For light polarised along a, the ε₂ of the transitions between bands is already over 1 at 0.3 eV, the lowest energy that is looked at, so no onset is given. A clear window, in which it stays under 1 just above the plasmon, is looked for only where the plasmon lies under 5 eV.", "At 633 nm, depending on the polarisation, it reflects 56% along a, 59% along b and 59% along c, a contrast of 2 points by the unrounded values.", "The absorption of a small sphere of it in water has no strong, clear peak between 0.5 and 5 eV, but rises to 76 μm² per μm³ by 5 eV. The sphere's plasmon needs ε₁ near −3.5 and a small ε₂.", "From 0.79 eV to 1.25 eV, ε₁ is negative for one polarisation and positive for another, and that is the widest of several such stretches. But to count as hyperbolic it has to be larger in size than ε₂ in both, and no such range is 0.05 eV wide. Within that stretch it comes nearest at 0.99 eV, where ε is −14 + 28i along a, 13 + 26i along b and −0.36 + 30i along c."]}, "run_times": {"this_property": ["r²SCAN single point with independent-particle optics (8 atoms, 432 k-points, 216-point k-mesh for the optics, 95 bands, k·p interpolation between the k-points): 83 s on 4 vCPUs (AMD EPYC)."]}}